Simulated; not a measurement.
{"formula": "MgIn2Te4", "space_group": "P-42m", "property": "Pockels effect", "method": {"name": "r²SCAN perturbation theory for χ⁽²⁾, the Raman tensors and the Born charges, and r²SCAN+rVV10 finite displacements for the vibrations at Γ, in a clamped cell at 0 K and at low optical frequency", "program": "The DFT code, with our own scripts for combining those by Veithen, Gonze and Ghosez's formula", "known_error": "In our tests on three crystals whose gaps in r²SCAN are under 1.5 eV, CdSe's r was 0.9 times the measured one, GaAs's 1.4 times, and CuCl's had the wrong sign."}, "notes": ["r is in Voigt's notation, with x, y and z along a, b and c. Symmetry gives the entries that aren't listed, and all change sign in the inverted crystal.", "Each largest value is over all polarisations of the light and directions of the field. The field's sense, which isn't given, is the one that makes r positive, and its parts' signs follow that.", "A field E changes the refractive index n by −n³rE/2.", "The values leave out spin–orbit coupling.", "The remaining notes are on the crystal's structure and ground state.", "The gap in r²SCAN+rVV10 is typically 20 to 30% too narrow, by our tests.", "With spin–orbit coupling a gap in r²SCAN+rVV10 is usually too narrow, so it needn't be nearer the real one than the gap without."], "values": {"largest_r_pm_per_V": 6.02, "largest_n3r_pm_per_V": 128, "largest_n3r_over_the_permittivity_along_the_field_pm_per_V": 12.0, "of_the_largest_r": {"light_polarised": "at θ = 51° from z and φ = 45° from x", "field": "at θ = 62° from z and φ = 45° from x", "electrons_part_pm_per_V": 5.44, "ions_part_pm_per_V": 0.58, "clamped_permittivity_along_the_field": 10.7, "vibrations_that_give_most": [{"frequency_cm-1": 147, "part_pm_per_V": -1.33, "kinetic_energy": "50% on In and 50% on Te"}, {"frequency_cm-1": 61, "part_pm_per_V": 1.21, "kinetic_energy": "65% on Te and 35% on In"}, {"frequency_cm-1": 48, "part_pm_per_V": 0.75, "kinetic_energy": "70% on Te and 22% on In"}]}, "r_pm_per_V": {"r41": -5.46, "r63": -4.61}, "electrons_parts_pm_per_V": {"r41": -4.78, "r63": -4.62}, "ions_parts_pm_per_V": {"r41": -0.68, "r63": 0.01}, "refractive_indices_for_light_polarised": {"across c": 2.787, "along c": 2.74}}, "structure": {"cell": {"a": 6.244, "c": 6.311}, "sites": [["Mg", "1a", 0, 0, 0], ["In", "2f", 0.5, 0, 0.5], ["Te", "4n", 0.2717, 0.2717, 0.2261]], "relaxed_in": "r²SCAN+rVV10", "starting_structure": "a calculated one from the Alexandria database"}, "ground_state": {"method": "r²SCAN+rVV10", "program": "dft", "energy_above_hull_meV_per_atom": 0, "magnetic_order": "none"}, "notes_on_the_results": {"notes": ["The electrons' response keeps r²SCAN's own gap, which is about 1.3 eV on its k-mesh, though a mesh can miss the band edges. The cell is clamped, as above its acoustic resonances, so the part that a piezoelectric strain adds is left out.", "The product n³r is largest for about the same light and field as r.", "The ratio of n³r to the clamped permittivity along the field is largest for about the same light and field as n³r. That permittivity is 10.6."]}, "run_times": {"this_property": ["r²SCAN DFPT Raman tensors and χ⁽²⁾ with their ground state (7 atoms, 4×4×4 k-mesh, 8×8×8 k-mesh for the density and further k-points of its own for the field's response): 5.8 min on 16 vCPUs (Intel Xeon).", "r²SCAN+rVV10 finite-difference Γ-point phonons with their ground state (7 atoms, 5×5×5 k-mesh): 84 s on 16 vCPUs (Intel Xeon).", "r²SCAN DFPT permittivity and Born charges with their ground state (7 atoms, 5×5×5 k-mesh, further k-points of its own for the field's response): 62 s on 16 vCPUs (Intel Xeon).", "Together these used 2.2 vCPU-hours."]}}